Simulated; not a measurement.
{"formula": "CoPt3", "space_group": "Pm-3m", "property": "core-level shift in X-ray photoemission", "of": {"line": "Pt 4f", "reference": "platinum, in space group 225"}, "method": {"name": "r²SCAN without spin–orbit coupling, with a core electron lifted to the Fermi level on one atom in a supercell of 32 atoms, and the valence electrons relaxed (ΔSCF). Our own script subtracts the reference crystal's result", "program": "VASP 6.6.1", "known_error": "Our only tests on magnets were ten lines of Fe, Co, Ni, NiO, Co₃Sn₂S₂, CuBi₂O₄ and VN (to which r²SCAN gives moments), of which divalent Cu's lay 1.5 eV below the measured one, and the others from 0.7 below to 0.4 above, while in ionic oxides without moments most lines were about 1 eV too high."}, "notes": ["A positive shift is a higher binding energy than the reference's. The initial-state part is from the level's depth in the ground state, and the screening part is positive where the hole is screened less well than in the reference. Satellites, vibrations and surfaces are left out.", "The reference was calculated at its measured structure.", "The remaining notes are on the crystal's structure and ground state.", "r²SCAN can give a metal moments that are too large, or that the real one lacks, and can choose the wrong order."], "caution": "The crystal's structure or ground state is in some doubt; see the notes after the results.", "structure": {"cell": {"a": 3.871}, "sites": [["Co", "1a", 0, 0, 0], ["Pt", "3c", 0, 0.5, 0.5]], "relaxed_in": "r²SCAN", "starting_structure": "a measured one from the Crystallography Open Database"}, "values": {"binding_energy_from_the_fermi_level_eV": 71.44, "binding_energy_shift_eV": 0.37, "initial_state_part_eV": 0.09, "screening_part_eV": 0.29, "counted_from": "the Fermi level", "reference_counted_from": "the Fermi level"}, "ground_state": {"method": "r²SCAN", "program": "our DFT code", "energy_above_hull_meV_per_atom": 0, "magnetic_order": "ferromagnetic"}, "notes_on_the_results": {"notes": ["The spins were started in the crystal's ferromagnetic order. The reference, platinum, is calculated with no moments allowed, so any shift includes what the moments themselves do. The calculated moment on Pt, if it is real, would split the line into a multiplet. That is left out, since the level is averaged over both spins, so a spectrum's tallest peak may lie elsewhere.", "The level's depth is from the crystal's own cell, and the screening part from two runs of the supercell with the same settings, with the hole and without. There the hole's atom is a species of its own, and the others may have softer PAW files. The own cell was solved both by mixing the density and by direct minimisation of the energy (ALGO = All, followed by a few steps of mixing). The second gave a state that is 68 meV per atom lower, which is the one taken. The times include both.", "The remaining notes are on the crystal's structure and ground state.", "Learned potentials relaxed some other structures of this formula and put them higher, and DFT didn't calculate them, so one may still be lower."]}, "run_times": {"this_property": ["VASP, r²SCAN ground state with its core levels, 3 runs: from 17 s (1 atom, 24×24×24 k-mesh) to 11 min (4 atoms, 3,456 k-points, spin-polarised) on 16 vCPUs (AMD EPYC), summing to 13 min.", "VASP, r²SCAN ΔSCF core-level binding energy from a ground state and a core-hole run, 2 runs: 4.8 min (27 atoms, 4×4×4 k-mesh) and 17 min (32 atoms, 54 k-points, spin-polarised) on 16 vCPUs.", "Together these used 9.2 vCPU-hours.", "Its runs, timed or not, include those on its reference."]}}